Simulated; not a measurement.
{"formula": "Rb2TlZnCl5", "space_group": "I4/mcm", "property": "band gap", "method": {"name": "HSE06, without phonons or spin–orbit coupling, but for the values that name the coupling", "program": "dft", "known_error": "In our tests on ten halides of Tl or Pb, HSE06 without spin–orbit coupling missed the measured gap by 0.3 eV on average, either way."}, "notes": ["The change that spin–orbit coupling makes to the gap is from HSE06 made self-consistent with it.", "In our tests on five halides of Tl or Pb, HSE06's gap with the coupling was 0.4 to 1.0 eV narrower than the measured one.", "Coordinates of k are in the reciprocal axes of the conventional cell."], "structure": {"cell": {"a": 8.634, "c": 13.851}, "sites": [["Rb", "8h", 0.158, 0.658, 0], ["Tl", "4a", 0, 0, 0.25], ["Zn", "4b", 0, 0.5, 0.25], ["Cl", "4c", 0, 0, 0], ["Cl", "16l", 0.1482, 0.6482, 0.3465]], "relaxed_in": "r²SCAN+rVV10", "starting_structure": "a calculated one from the Alexandria database"}, "values": {"band_gap_eV": 5.18, "gap_type": "direct", "valence_top_at": "zone-boundary point k = (0, 0, 1)", "conduction_bottom_at": "zone-boundary point k = (0, 0, 1)", "least_direct_gap_eV": 5.18, "band_gap_with_spin_orbit_eV": 4.74, "least_direct_gap_with_spin_orbit_eV": 4.74}, "ground_state": {"method": "r²SCAN+rVV10", "program": "dft", "energy_above_hull_meV_per_atom": 20, "band_gap_eV": 4.49, "band_gap_with_spin_orbit_eV": 4.02, "magnetic_order": "none"}, "run_times": {"this_property": ["HSE06 single point with band energies (18 atoms, 16 k-points, bands at 2 k-points): 42 s on 16 vCPUs (Intel Xeon).", "HSE06 single point (18 atoms, 2×2×2 k-mesh): 11 s on 16 vCPUs (Intel Xeon).", "HSE06+SOC single point (18 atoms, 2×2×2 k-mesh): 84 s on 16 vCPUs (Intel Xeon).", "Together these used 37 vCPU-minutes."]}}